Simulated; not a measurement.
{"formula": "Li3CrNp2Se6", "space_group": "C2/m", "property": "magnetic ordering temperature, exchange couplings and magnons", "method": {"name": "r²SCAN fit to collinear orders' energies, with a classical Monte Carlo", "program": "The DFT code and UppASD 6.0.2", "known_error": "On insulators in our tests, it came within a quarter of the measured ordering temperature for 8 of 17, and was mostly too high."}, "notes": ["These values belong to the calculated collinear order, which may well not be the real one, and another order would have others.", "The couplings are from the energies of collinear orders, with the relaxed crystal held. 30 runs were made, in cells of up to 24 atoms. The k-meshes have 36 to 80 points.", "The Curie–Weiss temperature is much rougher than an ordering temperature, and can have the wrong sign where couplings compete.", "For Cr, Mn, Fe and Ni, r²SCAN's couplings are about 1.2 to 2.2 times too strong (judging by Alaei et al., arXiv:2504.15764). Classical spins order too low, which partly hides that in the temperature.", "The remaining notes are on the crystal's structure and ground state.", "A partly filled 5f shell has several states in r²SCAN, and a calculation can end in one that is up to 0.1 eV per atom above the lowest, with another gap and another ranking of the magnetic orders.", "The ground state's moments on neptunium are the spins alone, without the orbital moments that spin–orbit coupling brings. The real moments on neptunium, and their order, may be quite different, or they may vanish.", "r²SCAN puts the filled 5f levels of neptunium too high and the empty ones too low, so the real gap may be much wider than r²SCAN's.", "With spin–orbit coupling a gap in r²SCAN is usually too narrow, so it needn't be nearer the real one than the gap without.", "r²SCAN can choose the wrong magnetic order, or give one to a crystal that really has none."], "caution": "Some of these results are doubtful; see the notes after them.", "structure": {"cell": {"a": 7.038, "b": 12.084, "c": 6.82, "beta": 109.13}, "sites": [["Li", "2a", 0, 0, 0], ["Li", "4g", 0, 0.3534, 0], ["Cr", "2d", 0, 0.5, 0.5], ["Np", "4h", 0, 0.1717, 0.5], ["Se", "4i", 0.2735, 0, 0.737], ["Se", "8j", 0.2345, 0.3492, 0.7497]], "relaxed_in": "r²SCAN", "starting_structure": "a calculated one from the Alexandria database"}, "values": {"curie_temperature_K": null}, "ground_state": {"method": "r²SCAN", "program": "dft", "energy_above_hull_meV_per_atom": 51, "magnetic_order": "ferromagnetic", "kind_of_order_is_decided_in_this_method": false}, "notes_on_the_results": {"notes": ["The fit is too poor for any of the figures below to be given as a value. Such a misfit comes from couplings of more than two spins, from orbitals that are filled differently in different orders, or from longer couplings than could be fitted.", "They are fitted to E = −Σ J e·e over pairs of unit vectors, so a positive J favours parallel spins. There are 7 couplings, out to 6.8 Å, which take in those of longer bonds. Of the couplings, 6 are too small to tell from none, and taken as none. The fit misses the energies by 25 meV per spin, where those energies span 110 meV per spin. The spins are Cr 3.0 and Np 4.0 μB, by the orders' net moments. Spin–orbit coupling is left out, and the functional describes the f moments of Np badly, so what follows may be far from the truth.", "The chief couplings in meV, each with the first atom's number of such neighbours: Np–Np +17.9 (2 at 6.82 Å).", "All of one atom's couplings add up to: Cr 0.00, Np +35.9 meV.", "In the model this order is stable against every small turn, so no spiral, canting or other order lies lower.", "In a classical Monte Carlo (UppASD) it is disordered even at a twenty-fifth of the 139 K of mean field, so no ordering temperature or magnons are given. Its couplings of over a twentieth of the strongest join the spins only into chains. The Curie–Weiss temperature is +108 K for these classical spins.", "With the same couplings, quantum spins that all had one S would have mean-field and Curie–Weiss temperatures (S + 1)/S times as large as these classical ones. But the model's moments differ in size, and if the real spins do too, no such factor holds.", "The remaining notes are on the crystal's structure and ground state.", "The gap depends on the magnetic order: on the k-points of the final runs in r²SCAN, an order with opposed spins at +10.3 meV per Cr or Np atom has a gap about 0.3 eV wider than the given order's."]}, "run_times": {"this_property": ["r²SCAN single point, 27 runs (24 atoms, spin-polarised): from 49 s (40 k-points) to 31 min (50 k-points) on 16 vCPUs, summing to 3.3 h.", "r²SCAN single point, 3 runs (12 atoms, 80 k-points, spin-polarised): 3.2 to 5.6 min each on 4 vCPUs (Intel Xeon), summing to 12 min.", "UppASD, classical Heisenberg Monte Carlo temperature scan with the model's ground state and spin waves (6 spins and 4 couplings per cell, supercells of some thousands of spins): 7 s on 16 vCPUs (AMD EPYC).", "Together these used 54 vCPU-hours."]}}